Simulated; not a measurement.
{"material": "TaC on AlP(001)", "family": "semiconductors under one contact", "design": {"semiconductor": "AlP", "face": "(001)", "contact": "TaC"}, "name": "TaC on AlP(001)", "semiconductor": "AlP", "semiconductor_face": "(001)", "contact": "TaC", "contact_structure": "rock salt", "contact_space_group": "Fm-3m", "spin": "none, so any magnetic order is left out", "terminating_element": null, "segregated_element": null, "method": "Periodic cells of alternating semiconductor and contact, each with two interfaces and its own orientation of the contact, which takes the strain. The learned potential PET-MAD chose each cell's endings and arrangement. Our DFT code then relaxed all but the semiconductor's middle in r²SCAN (PAW, 480 eV). A barrier joins r²SCAN's Fermi level to the bulk's HSE06 band edges through the electrostatic potential in that middle, with spin–orbit coupling in the valence edge. It and the interface energy are means of the cell's two interfaces. The interface energy is against the bulk semiconductor and the strained contact, whose strain energy is the learned potential's, at the chemical potentials given, which are in the middle of any range that is left free, and against the pure element for any added atoms. That with no reservoir has each cell at the potentials that favour it least, of those that the two crystals allow. A relaxation has settled once its forces are under 0.12 eV/Å and the next step promises under 0.03 eV, or once they are under 0.35 eV/Å and two steps have gained under 0.03 eV.", "check_against_measurements": {"summary": "The calculated electron barriers were compared with 84 published values, for cleanly laid metals and a few silicides on 16 semiconductors, and their difference between two semiconductors under one contact was 0.42 eV off (root mean square), or 0.38 eV without two partly finished cases. Diamond, SiC, GaN and ZnO were then set aside, as their barriers had been 0.6 to 1.2 eV off in separate checks of changing the contact, and on the other eleven it was 0.30 eV off, against 0.58 eV for predicting none, with barriers that were 0.16 eV too low on average, and nearly 0.4 eV on ZnS, ZnTe and CdTe. The difference between two contacts on one III–V crystal was worse than predicting none, and so was that between two nitrides or other such compounds on Si or Ge. On Ge, counting a later comparison, six of the seven contacts that were calculated under 0.35 eV measure 0.49 to 0.60. The ordered alloys, InAs, GaSb, AlSb, AlP, BP, BAs, BeTe, CdSe, the polar faces of CdS, compound contacts on any of these but Si and Ge, hole barriers, interface energies and the effect of changing the face are unchecked.", "properties": {"electron barrier": {"bar": "missed, with an error in a change of 0.42 eV, against a bar of 0.40 and 1.50 for predicting no change, once two partly finished cases are counted", "least_change_taken_as_resolved": "0.45 eV"}}, "failed": {"a barrier's change between two contacts on one III–V crystal": "an error in a change of 0.22 eV, against a bar of 0.40 and 0.17 for predicting no change", "a barrier's change between two nitrides or other such compounds on Si or Ge": "an error in a change of 0.36 eV, against a bar of 0.40 and 0.26 for predicting no change"}}, "notes": ["every interface is clean and at 0 K; the search lets the outer 3 to 4 Å of each crystal mix, which for a reactive metal can take up most or all of the contact, as that may be only 11 Å thick", "the search is short and can miss the lowest arrangement, and the barriers have no image lowering or band bending", "the k-mesh is shifted to leave out the zone's centre, so states at a band's very edge aren't sampled; a negative barrier means that the Fermi level lies in the band, and its size is rough", "VASP supplied the band edges' small steps from the k-mesh to the true extrema, and the spin–orbit shift"], "caution": "Some of these results are doubtful; see the notes after them.", "electron_barrier_eV": 0.51, "hole_barrier_eV": 1.75, "hse06_band_gap_eV": 2.26, "interface_energy_J_per_m2": 1.02, "interface_energy_with_no_reservoir_J_per_m2": 2.11, "values_are": "means over the cells", "cells_without_a_result": 0, "barrier_standard_error_eV": 0.1, "barrier_standard_error_is": "from the 0.14 eV by which such a contact's cells usually scatter", "chemical_potentials_against_the_elements_eV": {"Al": -0.75, "P": -0.75, "Ta": -0.74, "C": -0.74}, "cells": [{"contact_face": "(111)", "contact_strains_percent": [4.1, 0.1], "area_angstrom2": 44.9, "formula": "C25Al24P27Ta30", "electron_barrier_eV": 0.47, "hole_barrier_eV": 1.78, "interface_energy_J_per_m2": 1.02, "k_mesh": [6, 4, 1], "largest_force_eV_per_angstrom": 0.071, "relaxation_settled": true, "thickest_mixed_layer_angstrom": 0.0, "contact_atoms": 55, "contact_atoms_over_3.6_angstrom_from_the_semiconductors": 35, "structure_from_the_learned_potential": {"lattice_angstrom": [[3.869, 3.869, 0.0], [-7.738, 3.869, 0.0], [-2.67, -0.365, 38.024]], "species": ["Ta", "Ta", "Ta", "Ta", "Ta", "C", "C", "C", "C", "C", "Ta", "Ta", "Ta", "Ta", "Ta", "P", "P", "P", "Al", "Al", "Al", "P", "P", "P", "Al", "Al", "Al", "P", "P", "P", "Al", "Al", "Al", "P", "P", "P", "Al", "Al", "Al", "P", "P", "P", "Al", "Al", "Al", "P", "P", "P", "Al", "Al", "Al", "P", "P", "P", "Al", "Al", "Al", "P", "P", "P", "Al", "Al", "Al", "P", "P", "P", "Ta", "Ta", "Ta", "Ta", "Ta", "C", "C", "C", "C", "C", "Ta", "Ta", "Ta", "Ta", "Ta", "C", "C", "C", "C", "C", "Ta", "Ta", "Ta", "Ta", "Ta", "C", "C", "C", "C", "C", "Ta", "Ta", "Ta", "Ta", "Ta", "C", "C", "C", "C", "C"], "cartesian_positions_angstrom": [[1.633, 3.65, -14.54], [-0.664, 6.008, -14.521], [-3.784, 5.235, -14.524], [-1.489, 2.942, -14.513], [-6.834, 4.422, -14.507], [0.326, 2.351, -13.339], [-2.75, 1.618, -13.255], [-1.953, 4.715, -13.219], [-4.287, 7.018, -13.216], [-5.081, 3.956, -13.21], [-0.938, 1.121, -12.2], [-0.115, 4.145, -12.121], [-2.497, 6.442, -12.117], [-3.352, 3.464, -12.095], [-5.636, 5.773, -12.084], [-3.843, 5.339, -10.264], [0.073, 2.289, -10.244], [-0.124, 5.783, -10.215], [-1.95, 1.962, -8.945], [-5.767, 5.793, -8.883], [-1.997, 5.802, -8.827], [1.983, 3.891, -7.569], [-1.934, 3.849, -7.508], [-5.845, 3.879, -7.511], [-3.878, 3.864, -6.146], [-0.012, 0.009, -6.126], [0.026, 3.866, -6.164], [-3.869, 5.804, -4.788], [0.0, 1.935, -4.788], [0.0, 5.804, -4.788], [-1.935, 1.935, -3.42], [-1.935, 5.804, -3.42], [-5.804, 5.804, -3.42], [-1.935, 3.869, -2.052], [-5.804, 3.869, -2.052], [1.935, 3.869, -2.052], [0.0, 0.0, -0.684], [0.0, 3.869, -0.684], [-3.869, 3.869, -0.684], [0.0, 1.935, 0.684], [0.0, 5.804, 0.684], [-3.869, 5.804, 0.684], [-1.935, 5.804, 2.052], [1.935, 1.935, 2.052], [-1.935, 1.935, 2.052], [-5.804, 3.869, 3.42], [1.935, 3.869, 3.42], [-1.935, 3.869, 3.42], [0.0, 3.869, 4.788], [-3.869, 3.869, 4.788], [0.0, 0.0, 4.788], [0.012, 5.803, 6.175], [-3.864, 5.809, 6.169], [-0.021, 1.929, 6.16], [1.916, 1.948, 7.49], [-1.922, 5.812, 7.525], [-1.932, 1.908, 7.556], [-5.814, 3.914, 8.88], [-1.909, 3.87, 8.89], [1.906, 3.815, 8.947], [-3.868, 3.941, 10.196], [-3.861, 7.697, 10.248], [-0.026, 3.888, 10.336], [-3.845, 2.073, 11.591], [-0.365, 1.849, 11.614], [-3.384, 5.78, 11.633], [-3.833, 7.567, 13.455], [-1.52, 5.281, 13.465], [-4.498, 4.427, 13.481], [-2.203, 2.047, 13.491], [0.814, 2.867, 13.563], [-5.08, 6.215, 14.581], [-5.883, 3.142, 14.58], [-2.775, 3.883, 14.59], [0.321, 4.677, 14.623], [-0.41, 1.604, 14.708], [-6.349, 4.895, 15.874], [-1.0, 3.42, 15.883], [-4.065, 2.592, 15.891], [-3.294, 5.712, 15.893], [2.162, 4.163, 15.903], [-3.802, 7.494, 17.174], [-4.576, 4.405, 17.172], [-2.273, 2.081, 17.17], [0.834, 2.856, 17.172], [-1.499, 5.185, 17.174], [0.307, 4.645, 18.46], [-0.466, 1.561, 18.45], [-5.876, 3.102, 18.451], [-2.79, 3.873, 18.453], [-5.115, 6.199, 18.464], [2.096, 4.123, 19.695], [-6.416, 4.895, 19.694], [-4.088, 2.573, 19.699], [-0.997, 3.345, 19.698], [-3.316, 5.669, 19.695], [-1.52, 5.136, 20.93], [-2.303, 2.038, 20.942], [-3.846, 7.458, 20.94], [-4.619, 4.368, 20.937], [0.797, 2.822, 20.929], [0.271, 4.611, 22.221], [-0.497, 1.509, 22.22], [-5.928, 3.075, 22.218], [-2.826, 3.85, 22.222], [-5.146, 6.152, 22.221]]}, "structure_relaxed_in_r2scan": {"lattice_angstrom": [[3.869, 3.869, 0.0], [-7.738, 3.869, 0.0], [-2.611, -0.288, 38.086]], "species": ["Ta", "Ta", "Ta", "Ta", "Ta", "C", "C", "C", "C", "C", "Ta", "Ta", "Ta", "Ta", "Ta", "P", "P", "P", "Al", "Al", "Al", "P", "P", "P", "Al", "Al", "Al", "P", "P", "P", "Al", "Al", "Al", "P", "P", "P", "Al", "Al", "Al", "P", "P", "P", "Al", "Al", "Al", "P", "P", "P", "Al", "Al", "Al", "P", "P", "P", "Al", "Al", "Al", "P", "P", "P", "Al", "Al", "Al", "P", "P", "P", "Ta", "Ta", "Ta", "Ta", "Ta", "C", "C", "C", "C", "C", "Ta", "Ta", "Ta", "Ta", "Ta", "C", "C", "C", "C", "C", "Ta", "Ta", "Ta", "Ta", "Ta", "C", "C", "C", "C", "C", "Ta", "Ta", "Ta", "Ta", "Ta", "C", "C", "C", "C", "C"], "cartesian_positions_angstrom": [[1.602, 3.643, -14.546], [-0.673, 5.995, -14.507], [-3.796, 5.235, -14.508], [-1.504, 2.931, -14.478], [-6.847, 4.415, -14.508], [0.305, 2.337, -13.306], [-2.751, 1.587, -13.225], [-1.974, 4.701, -13.207], [-4.319, 6.996, -13.234], [-5.096, 3.944, -13.229], [-0.944, 1.062, -12.148], [-0.15, 4.158, -12.072], [-2.517, 6.45, -12.1], [-3.387, 3.458, -12.077], [-5.666, 5.726, -12.04], [-3.834, 5.337, -10.261], [0.058, 2.279, -10.238], [-0.093, 5.776, -10.173], [-1.928, 1.951, -8.931], [-5.763, 5.789, -8.912], [-2.003, 5.816, -8.837], [1.982, 3.871, -7.567], [-1.936, 3.859, -7.514], [-5.84, 3.888, -7.513], [-3.877, 3.866, -6.158], [-0.011, 0.007, -6.139], [0.024, 3.866, -6.179], [-3.869, 5.804, -4.788], [0.0, 1.935, -4.788], [0.0, 5.804, -4.788], [-1.935, 1.935, -3.42], [-1.935, 5.804, -3.42], [-5.804, 5.804, -3.42], [-1.935, 3.869, -2.052], [-5.804, 3.869, -2.052], [1.935, 3.869, -2.052], [0.0, 0.0, -0.684], [0.0, 3.869, -0.684], [-3.869, 3.869, -0.684], [0.0, 1.935, 0.684], [0.0, 5.804, 0.684], [-3.869, 5.804, 0.684], [-1.935, 5.804, 2.052], [1.935, 1.935, 2.052], [-1.935, 1.935, 2.052], [-5.804, 3.869, 3.42], [1.935, 3.869, 3.42], [-1.935, 3.869, 3.42], [0.0, 3.869, 4.788], [-3.869, 3.869, 4.788], [0.0, 0.0, 4.788], [0.008, 5.8, 6.169], [-3.867, 5.804, 6.157], [-0.019, 1.931, 6.155], [1.92, 1.936, 7.501], [-1.931, 5.805, 7.53], [-1.933, 1.902, 7.561], [-5.828, 3.898, 8.884], [-1.931, 3.864, 8.886], [1.931, 3.808, 8.936], [-3.888, 3.923, 10.214], [-3.858, 7.684, 10.289], [-0.02, 3.849, 10.298], [-3.847, 2.009, 11.548], [-0.352, 1.869, 11.613], [-3.408, 5.752, 11.636], [-3.813, 7.586, 13.421], [-1.537, 5.306, 13.447], [-4.53, 4.439, 13.478], [-2.237, 2.079, 13.447], [0.856, 2.864, 13.526], [-5.075, 6.233, 14.608], [-5.895, 3.148, 14.603], [-2.78, 3.899, 14.588], [0.343, 4.673, 14.607], [-0.418, 1.613, 14.68], [-6.364, 4.897, 15.883], [-1.008, 3.423, 15.858], [-4.068, 2.593, 15.877], [-3.311, 5.707, 15.878], [2.163, 4.177, 15.922], [-3.805, 7.514, 17.185], [-4.572, 4.427, 17.187], [-2.27, 2.107, 17.171], [0.835, 2.877, 17.174], [-1.492, 5.205, 17.182], [0.338, 4.68, 18.494], [-0.453, 1.608, 18.482], [-5.886, 3.148, 18.472], [-2.761, 3.895, 18.479], [-5.097, 6.24, 18.496], [2.113, 4.158, 19.738], [-6.386, 4.922, 19.73], [-4.079, 2.618, 19.732], [-0.982, 3.388, 19.726], [-3.298, 5.701, 19.729], [-1.494, 5.182, 20.969], [-2.281, 2.069, 20.985], [-3.849, 7.511, 20.974], [-4.586, 4.407, 20.998], [0.799, 2.845, 20.958], [0.3, 4.666, 22.283], [-0.464, 1.569, 22.283], [-5.894, 3.119, 22.28], [-2.798, 3.9, 22.282], [-5.111, 6.2, 22.279]]}}, {"contact_face": "(111)", "contact_strains_percent": [0.1, -3.6], "area_angstrom2": 74.9, "formula": "C45Al40P45Ta54", "electron_barrier_eV": 0.54, "hole_barrier_eV": 1.72, "interface_energy_J_per_m2": 1.01, "k_mesh": [6, 2, 1], "largest_force_eV_per_angstrom": 0.078, "relaxation_settled": true, "thickest_mixed_layer_angstrom": 0.0, "contact_atoms": 99, "contact_atoms_over_3.6_angstrom_from_the_semiconductors": 67, "structure_from_the_learned_potential": {"lattice_angstrom": [[3.869, 3.869, 0.0], [-11.608, 7.738, 0.0], [5.478, -3.964, 38.592]], "species": ["Ta", "Ta", "Ta", "Ta", "Ta", "Ta", "Ta", "Ta", "Ta", "C", "C", "C", "C", "C", "C", "C", "C", "C", "Ta", "Ta", "Ta", "Ta", "Ta", "Ta", "Ta", "Ta", "Ta", "P", "P", "P", "P", "P", "Al", "Al", "Al", "Al", "Al", "P", "P", "P", "P", "P", "Al", "Al", "Al", "Al", "Al", "P", "P", "P", "P", "P", "Al", "Al", "Al", "Al", "Al", "P", "P", "P", "P", "P", "Al", "Al", "Al", "Al", "Al", "P", "P", "P", "P", "P", "Al", "Al", "Al", "Al", "Al", "P", "P", "P", "P", "P", "Al", "Al", "Al", "Al", "Al", "P", "P", "P", "P", "P", "Al", "Al", "Al", "Al", "Al", "P", "P", "P", "P", "P", "Al", "Al", "Al", "Al", "Al", "P", "P", "P", "P", "P", "Ta", "Ta", "Ta", "Ta", "Ta", "Ta", "Ta", "Ta", "Ta", "C", "C", "C", "C", "C", "C", "C", "C", "C", "Ta", "Ta", "Ta", "Ta", "Ta", "Ta", "Ta", "Ta", "Ta", "C", "C", "C", "C", "C", "C", "C", "C", "C", "Ta", "Ta", "Ta", "Ta", "Ta", "Ta", "Ta", "Ta", "Ta", "C", "C", "C", "C", "C", "C", "C", "C", "C", "Ta", "Ta", "Ta", "Ta", "Ta", "Ta", "Ta", "Ta", "Ta", "C", "C", "C", "C", "C", "C", "C", "C", "C"], "cartesian_positions_angstrom": [[-8.974, 10.285, -14.693], [0.498, 4.662, -14.673], [-0.403, 1.655, -14.679], [-6.796, 8.091, -14.662], [-1.689, 6.841, -14.649], [-4.664, 5.97, -14.651], [-3.823, 8.967, -14.654], [-2.542, 3.792, -14.639], [-9.854, 7.229, -14.635], [-7.276, 9.819, -13.405], [0.063, 6.363, -13.384], [-10.273, 8.99, -13.387], [-2.957, 5.548, -13.352], [2.221, 4.272, -13.344], [-0.805, 3.385, -13.336], [-8.107, 6.81, -13.329], [-5.936, 4.698, -13.327], [-5.093, 7.718, -13.31], [-8.518, 8.587, -12.216], [0.917, 2.945, -12.214], [-1.21, 5.152, -12.195], [-6.39, 6.386, -12.162], [-4.183, 4.228, -12.128], [-11.547, 7.705, -12.128], [-3.409, 7.322, -12.112], [-5.574, 9.451, -12.1], [-2.07, 2.099, -12.08], [-0.093, 1.731, -10.266], [-7.672, 5.325, -10.254], [-0.042, 6.234, -10.24], [-7.63, 9.817, -10.244], [-3.92, 5.787, -10.193], [-9.67, 9.681, -8.981], [-1.96, 5.826, -8.871], [-5.734, 9.627, -8.875], [-1.985, 1.974, -8.874], [-5.819, 5.793, -8.827], [-9.642, 7.749, -7.587], [1.908, 3.862, -7.575], [-1.904, 3.892, -7.517], [-5.834, 7.729, -7.494], [-1.937, 7.732, -7.48], [-11.603, 7.738, -6.188], [-3.88, 7.735, -6.132], [-7.76, 7.745, -6.136], [0.016, 3.868, -6.14], [-3.854, 3.871, -6.14], [0.0, 1.935, -4.788], [-7.738, 5.804, -4.788], [-7.738, 9.673, -4.788], [0.0, 5.804, -4.788], [-3.869, 5.804, -4.788], [-5.804, 9.673, -3.42], [-1.935, 5.804, -3.42], [-5.804, 5.804, -3.42], [-9.673, 9.673, -3.42], [-1.935, 1.935, -3.42], [-9.673, 7.738, -2.052], [-5.804, 3.869, -2.052], [-5.804, 7.738, -2.052], [1.935, 3.869, -2.052], [-1.935, 3.869, -2.052], [-3.869, 7.738, -0.684], [0.0, 3.869, -0.684], [-3.869, 3.869, -0.684], [-7.738, 7.738, -0.684], [0.0, 0.0, -0.684], [-7.738, 5.804, 0.684], [0.0, 5.804, 0.684], [-3.869, 5.804, 0.684], [-7.738, 9.673, 0.684], [0.0, 1.935, 0.684], [-1.935, 5.804, 2.052], [-9.673, 9.673, 2.052], [-1.935, 1.935, 2.052], [-5.804, 5.804, 2.052], [-5.804, 9.673, 2.052], [-5.804, 3.869, 3.42], [1.935, 3.869, 3.42], [-1.935, 3.869, 3.42], [-5.804, 7.738, 3.42], [-9.673, 7.738, 3.42], [0.0, 3.869, 4.788], [-7.738, 7.738, 4.788], [0.0, 0.0, 4.788], [-3.869, 3.869, 4.788], [-3.869, 7.738, 4.788], [-0.033, 5.806, 6.178], [-7.732, 9.673, 6.152], [-0.009, 1.944, 6.162], [-3.845, 5.802, 6.184], [-7.731, 5.793, 6.163], [1.94, 1.948, 7.496], [-1.957, 1.959, 7.503], [-5.802, 9.656, 7.509], [-5.791, 5.781, 7.514], [-1.937, 5.801, 7.598], [-9.664, 7.742, 8.842], [1.945, 3.899, 8.86], [-5.83, 7.707, 8.883], [-5.792, 3.902, 8.969], [-1.95, 3.827, 8.971], [0.014, 0.016, 10.19], [-3.917, 7.798, 10.242], [-7.761, 7.767, 10.239], [0.048, 3.792, 10.242], [-3.871, 3.867, 10.379], [-7.723, 9.726, 11.56], [-8.178, 5.851, 11.612], [-0.154, 5.68, 11.617], [0.484, 1.867, 11.622], [-3.668, 5.911, 11.641], [-4.038, 7.887, 13.455], [0.217, 3.65, 13.465], [-9.26, 9.228, 13.48], [-1.904, 5.757, 13.499], [-6.165, 9.999, 13.497], [-0.587, 0.602, 13.533], [-7.094, 7.028, 13.563], [-2.794, 2.726, 13.583], [-4.884, 4.904, 13.584], [1.95, 3.172, 14.682], [-1.014, 2.317, 14.698], [-5.326, 6.624, 14.709], [-10.508, 7.885, 14.696], [-2.341, 7.466, 14.719], [-7.487, 8.774, 14.722], [-3.194, 4.48, 14.755], [-8.301, 5.756, 14.752], [-0.15, 5.352, 14.772], [-1.43, 4.063, 16.001], [-5.728, 8.361, 16.006], [-7.91, 10.48, 16.021], [-8.781, 7.508, 16.017], [0.7, 1.901, 16.027], [1.577, 4.876, 16.031], [-6.601, 5.321, 16.044], [-3.597, 6.219, 16.052], [-4.486, 3.184, 16.063], [-9.177, 9.223, 17.352], [-6.168, 10.084, 17.343], [0.289, 3.632, 17.351], [-0.568, 0.623, 17.349], [-1.868, 5.775, 17.363], [-2.718, 2.77, 17.34], [-4.013, 7.944, 17.364], [-4.87, 4.928, 17.365], [-7.024, 7.08, 17.338], [-0.988, 2.358, 18.681], [2.027, 3.218, 18.682], [-3.136, 4.503, 18.687], [-0.124, 5.367, 18.688], [-5.289, 6.663, 18.684], [-2.275, 7.52, 18.693], [-7.437, 8.809, 18.679], [-8.299, 5.809, 18.685], [-10.448, 7.948, 18.68], [0.75, 1.946, 19.979], [-7.851, 10.545, 19.98], [-1.399, 4.091, 19.982], [1.61, 4.954, 19.981], [-3.549, 6.245, 19.979], [-4.408, 3.231, 19.984], [-5.704, 8.401, 19.978], [-6.561, 5.391, 19.98], [-8.712, 7.54, 19.982], [-2.672, 2.821, 21.282], [0.337, 3.677, 21.28], [-4.819, 4.971, 21.274], [-1.813, 5.824, 21.275], [-6.975, 7.127, 21.277], [-3.966, 7.983, 21.267], [-9.121, 9.27, 21.281], [-6.119, 10.134, 21.276], [-0.523, 0.674, 21.28], [-0.936, 2.401, 22.613], [2.072, 3.273, 22.609], [-3.085, 4.552, 22.622], [-0.076, 5.413, 22.611], [-5.242, 6.705, 22.596], [-2.222, 7.571, 22.598], [-7.391, 8.86, 22.624], [-8.255, 5.85, 22.598], [-10.396, 8.003, 22.617]]}, "structure_relaxed_in_r2scan": {"lattice_angstrom": [[3.869, 3.869, 0.0], [-11.608, 7.738, 0.0], [5.487, -3.973, 38.544]], "species": ["Ta", "Ta", "Ta", "Ta", "Ta", "Ta", "Ta", "Ta", "Ta", "C", "C", "C", "C", "C", "C", "C", "C", "C", "Ta", "Ta", "Ta", "Ta", "Ta", "Ta", "Ta", "Ta", "Ta", "P", "P", "P", "P", "P", "Al", "Al", "Al", "Al", "Al", "P", "P", "P", "P", "P", "Al", "Al", "Al", "Al", "Al", "P", "P", "P", "P", "P", "Al", "Al", "Al", "Al", "Al", "P", "P", "P", "P", "P", "Al", "Al", "Al", "Al", "Al", "P", "P", "P", "P", "P", "Al", "Al", "Al", "Al", "Al", "P", "P", "P", "P", "P", "Al", "Al", "Al", "Al", "Al", "P", "P", "P", "P", "P", "Al", "Al", "Al", "Al", "Al", "P", "P", "P", "P", "P", "Al", "Al", "Al", "Al", "Al", "P", "P", "P", "P", "P", "Ta", "Ta", "Ta", "Ta", "Ta", "Ta", "Ta", "Ta", "Ta", "C", "C", "C", "C", "C", "C", "C", "C", "C", "Ta", "Ta", "Ta", "Ta", "Ta", "Ta", "Ta", "Ta", "Ta", "C", "C", "C", "C", "C", "C", "C", "C", "C", "Ta", "Ta", "Ta", "Ta", "Ta", "Ta", "Ta", "Ta", "Ta", "C", "C", "C", "C", "C", "C", "C", "C", "C", "Ta", "Ta", "Ta", "Ta", "Ta", "Ta", "Ta", "Ta", "Ta", "C", "C", "C", "C", "C", "C", "C", "C", "C"], "cartesian_positions_angstrom": [[-9.025, 10.26, -14.664], [0.436, 4.658, -14.641], [-0.428, 1.664, -14.661], [-6.849, 8.088, -14.655], [-1.735, 6.831, -14.618], [-4.711, 5.952, -14.631], [-3.868, 8.967, -14.646], [-2.576, 3.783, -14.636], [-9.902, 7.241, -14.644], [-7.32, 9.811, -13.384], [0.008, 6.368, -13.353], [-10.302, 8.972, -13.354], [-2.991, 5.528, -13.326], [2.17, 4.249, -13.36], [-0.863, 3.385, -13.329], [-8.164, 6.811, -13.345], [-5.995, 4.673, -13.315], [-5.161, 7.708, -13.34], [-8.556, 8.554, -12.179], [0.863, 2.944, -12.206], [-1.264, 5.121, -12.146], [-6.439, 6.38, -12.17], [-4.243, 4.236, -12.097], [-11.612, 7.699, -12.126], [-3.498, 7.32, -12.119], [-5.627, 9.417, -12.104], [-2.105, 2.072, -12.102], [-0.103, 1.745, -10.243], [-7.697, 5.349, -10.254], [-0.054, 6.237, -10.244], [-7.666, 9.805, -10.225], [-3.85, 5.773, -10.163], [-9.7, 9.691, -8.988], [-1.916, 5.802, -8.845], [-5.744, 9.644, -8.883], [-2.011, 1.954, -8.884], [-5.811, 5.809, -8.876], [-9.643, 7.756, -7.579], [1.904, 3.861, -7.563], [-1.901, 3.865, -7.504], [-5.826, 7.733, -7.509], [-1.93, 7.747, -7.5], [-11.604, 7.738, -6.199], [-3.875, 7.736, -6.151], [-7.755, 7.745, -6.151], [0.016, 3.863, -6.141], [-3.857, 3.873, -6.151], [0.0, 1.935, -4.788], [-7.738, 5.804, -4.788], [-7.738, 9.673, -4.788], [0.0, 5.804, -4.788], [-3.869, 5.804, -4.788], [-5.804, 9.673, -3.42], [-1.935, 5.804, -3.42], [-5.804, 5.804, -3.42], [-9.673, 9.673, -3.42], [-1.935, 1.935, -3.42], [-9.673, 7.738, -2.052], [-5.804, 3.869, -2.052], [-5.804, 7.738, -2.052], [1.935, 3.869, -2.052], [-1.935, 3.869, -2.052], [-3.869, 7.738, -0.684], [0.0, 3.869, -0.684], [-3.869, 3.869, -0.684], [-7.738, 7.738, -0.684], [0.0, 0.0, -0.684], [-7.738, 5.804, 0.684], [0.0, 5.804, 0.684], [-3.869, 5.804, 0.684], [-7.738, 9.673, 0.684], [0.0, 1.935, 0.684], [-1.935, 5.804, 2.052], [-9.673, 9.673, 2.052], [-1.935, 1.935, 2.052], [-5.804, 5.804, 2.052], [-5.804, 9.673, 2.052], [-5.804, 3.869, 3.42], [1.935, 3.869, 3.42], [-1.935, 3.869, 3.42], [-5.804, 7.738, 3.42], [-9.673, 7.738, 3.42], [0.0, 3.869, 4.788], [-7.738, 7.738, 4.788], [0.0, 0.0, 4.788], [-3.869, 3.869, 4.788], [-3.869, 7.738, 4.788], [-0.02, 5.805, 6.172], [-7.742, 9.671, 6.15], [-0.006, 1.94, 6.158], [-3.838, 5.798, 6.166], [-7.737, 5.797, 6.155], [1.934, 1.938, 7.52], [-1.949, 1.95, 7.521], [-5.809, 9.655, 7.515], [-5.784, 5.78, 7.5], [-1.93, 5.794, 7.596], [-9.683, 7.728, 8.865], [1.943, 3.887, 8.882], [-5.796, 7.698, 8.866], [-5.793, 3.903, 8.942], [-1.951, 3.83, 8.965], [-0.0, -0.008, 10.249], [-3.891, 7.811, 10.255], [-7.735, 7.706, 10.204], [0.035, 3.797, 10.26], [-3.887, 3.89, 10.371], [-7.707, 9.631, 11.532], [-8.177, 5.854, 11.614], [-0.13, 5.721, 11.6], [0.454, 1.88, 11.628], [-3.674, 5.905, 11.615], [-4.007, 7.906, 13.469], [0.257, 3.689, 13.476], [-9.251, 9.299, 13.495], [-1.893, 5.806, 13.5], [-6.174, 10.043, 13.47], [-0.58, 0.636, 13.547], [-7.055, 7.066, 13.513], [-2.748, 2.746, 13.551], [-4.878, 4.941, 13.577], [1.965, 3.223, 14.716], [-1.006, 2.358, 14.722], [-5.319, 6.663, 14.705], [-10.474, 7.93, 14.686], [-2.315, 7.502, 14.73], [-7.462, 8.792, 14.699], [-3.168, 4.497, 14.724], [-8.302, 5.796, 14.722], [-0.138, 5.383, 14.758], [-1.436, 4.095, 16.017], [-5.718, 8.378, 16.004], [-7.884, 10.515, 16.004], [-8.763, 7.54, 15.996], [0.704, 1.929, 16.02], [1.58, 4.915, 16.032], [-6.596, 5.365, 16.012], [-3.595, 6.232, 16.036], [-4.456, 3.221, 16.036], [-9.169, 9.251, 17.337], [-6.159, 10.108, 17.326], [0.288, 3.656, 17.347], [-0.56, 0.65, 17.342], [-1.862, 5.81, 17.345], [-2.716, 2.8, 17.341], [-4.01, 7.964, 17.341], [-4.866, 4.958, 17.352], [-7.026, 7.105, 17.328], [-0.994, 2.377, 18.692], [2.018, 3.235, 18.691], [-3.141, 4.524, 18.698], [-0.13, 5.391, 18.689], [-5.297, 6.682, 18.69], [-2.279, 7.544, 18.687], [-7.44, 8.832, 18.683], [-8.308, 5.816, 18.674], [-10.454, 7.961, 18.69], [0.739, 1.952, 19.96], [-7.864, 10.553, 19.96], [-1.412, 4.104, 19.959], [1.598, 4.961, 19.96], [-3.563, 6.26, 19.959], [-4.427, 3.245, 19.962], [-5.713, 8.41, 19.961], [-6.578, 5.397, 19.951], [-8.724, 7.548, 19.955], [-2.694, 2.824, 21.226], [0.311, 3.681, 21.228], [-4.846, 4.975, 21.222], [-1.834, 5.827, 21.228], [-6.993, 7.127, 21.216], [-3.994, 7.987, 21.232], [-9.143, 9.278, 21.236], [-6.138, 10.13, 21.239], [-0.541, 0.674, 21.234], [-0.968, 2.389, 22.579], [2.038, 3.258, 22.582], [-3.119, 4.549, 22.574], [-0.107, 5.411, 22.575], [-5.274, 6.696, 22.564], [-2.26, 7.565, 22.57], [-7.424, 8.857, 22.589], [-8.278, 5.843, 22.574], [-10.425, 7.992, 22.587]]}}], "notes_on_the_results": {"notes": ["in cells 1 and 2 the two interfaces together are rich in the semiconductor's anions, as the search could choose among a face's endings and add atoms; a real contact with fewer to draw on could have another barrier", "the search could add or remove atoms at the chemical potentials given, as if from a reservoir, and the interface energy includes what that gained; had the two crystals been their only source, with pure elements left over, the same cells would give 2.11 J/m², or less if those elements reacted in turn"]}, "run_times": ["structure search with the learned potential PET-MAD, 4 runs (106 to 202 atoms): 471 to 1,031 s each on 16 vCPUs (AMD EPYC, Intel Xeon).", "r²SCAN relaxation in our DFT code, 2 runs (106 to 184 atoms): 176 to 427 s each on 16 vCPUs (AMD EPYC).", "r²SCAN single point in our DFT code (106 atoms): 350 s on 16 vCPUs (AMD EPYC).", "r²SCAN single point in our DFT code (184 atoms): 153 s on 16 vCPUs (AMD EPYC)."]}